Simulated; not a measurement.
{"formula": "Sc2MnAuC", "space_group": "P4/mmm", "property": "magnetic ground state among collinear orders", "method": {"name": "r²SCAN", "program": "dft", "known_error": "On metals of V to Ni other than oxides and halides in our tests, it told rightly whether a magnet has a net moment or is an antiferromagnet in 82 of 96, made strong magnets' net moments 14% too large on average, and gave moments to 13 of 22 that have no magnetic order. Its competing phases and elements may have used any of our builds. Put on one zero, their energies agreed within 0.13 meV per atom in nine of ten, but about one magnetic run in fifty ended in another state."}, "notes": ["The moments are spins alone, and a site's is that within a sphere whose radius is about 0.4 of its atom's shortest bond.", "The values with spin–orbit coupling rest on a further run, with no atom moved and the spins started along c. All the others leave it out.", "Plain r²SCAN's moments in the antiferromagnetic metals that we tested were about right where the measured ones are large, but 1 to 2 μB too high where those are about 2 μB or less. Plain r²SCAN also gives moments, small or large, to many metals that have no magnetic order."], "caution": "Some of these results are doubtful; see the notes after them.", "structure": {"cell": {"a": 4.529, "c": 3.896}, "sites": [["Sc", "2e", 0, 0.5, 0.5], ["Mn", "1a", 0, 0, 0], ["Au", "1c", 0.5, 0.5, 0], ["C", "1b", 0, 0, 0.5]], "relaxed_in": "r²SCAN", "starting_structure": "a calculated one from the Alexandria database"}, "values": {"magnetic_order": "antiferromagnetic", "kind_of_order_is_decided_in_this_method": true, "net_moment_μB_per_formula_unit": 0.0, "site_moments_μB": {"Mn": [2.97, -2.97]}, "with_spin_orbit": {"sizes_of_spin_moments_μB": {"Mn": 2.98}}, "without_it_on_the_same_k_points": {"sizes_of_spin_moments_μB": {"Mn": 2.97}}, "list_of_orders": [{"order": "the ground state's order (spins opposed in all of the Mn–Mn pairs at 3.93 Å and none at 4.54 Å)", "energy_meV_per_magnetic_atom": -222}, {"order": "spins opposed in all of the Mn–Mn pairs at 3.93 Å and all at 4.54 Å", "energy_meV_per_magnetic_atom": -138}, {"order": "spins opposed in all of the Mn–Mn pairs at 3.93 Å and half at 4.54 Å", "energy_meV_per_magnetic_atom": -78}, {"order": "parallel spins", "energy_meV_per_magnetic_atom": 0}]}, "ground_state": {"method": "r²SCAN", "program": "dft", "energy_above_hull_meV_per_atom": 0}, "notes_on_the_results": {"notes": ["By their coarse meshes of k-points, the list's energies can be several meV off.", "Spins are opposed in all of the Mn–Mn pairs at 3.90 Å and in none at 4.53 Å. The spins form alternating (001) layers, 3.9 Å apart.", "This is the lowest state found from six collinear starts. The list's distances and energies, per Mn, are from rougher runs with fewer k-points, on the structure relaxed from parallel spins. With the two compared states relaxed and with the full k-points, this state lies 227 meV per Mn below parallel spins. The list leaves out further states, from +88 up."]}}